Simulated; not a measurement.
{"formula": "Ba3NiSb2O9", "space_group": "P-3m1", "property": "Bader charges", "method": {"name": "r²SCAN+U (U = 2.4 eV on Ni), with Bader's analysis of the density", "program": "our DFT code", "known_error": "In our tests on over 100 crystals, our DFT code's and VASP's mean charges of an element differed by 0.01 e in the median, and by about 0.3 e at most, in perchlorates, where our DFT code's match a calculation with all the electrons."}, "notes": ["A Bader charge is not an oxidation state: in a salt it's usually smaller, and in an alloy it also counts how the atoms share the space.", "Our own script averages the atoms' charges, and gives any maximum of the density on a bond between two like atoms of a non-metal or metalloid to those atoms.", "The values leave out spin–orbit coupling.", "The remaining notes are on the crystal's structure and ground state.", "In our tests on oxides of divalent Mn or Ni, the gap in r²SCAN with a U was mostly too narrow, by up to 1.8 eV.", "r²SCAN+U can choose the wrong magnetic order, or give one to a crystal that really has none."], "caution": "The crystal's structure or ground state is in some doubt; see the notes after the results.", "values": {"mean_charges_e": {"Ba": 1.59, "Ni": 1.41, "Sb": 3.01, "O": -1.36}, "mean_basin_volumes_Å3": {"Ba": 21.1, "Ni": 8.9, "Sb": 8.9, "O": 12.7}}, "structure": {"cell": {"a": 5.762, "c": 7.093}, "sites": [["Ba", "1a", 0, 0, 0], ["Ba", "2d", "1/3", "2/3", 0.345], ["Ni", "1b", 0, 0, 0.5], ["Sb", "2d", "1/3", "2/3", 0.8274], ["O", "3e", 0.5, 0, 0], ["O", "6i", 0.1703, 0.8297, 0.6766]], "relaxed_in": "r²SCAN+U (U = 2.4 eV on Ni)", "starting_structure": "a calculated one from the Alexandria database"}, "ground_state": {"method": "r²SCAN+U", "program": "our DFT code", "energy_above_hull_meV_per_atom": 0, "magnetic_order": "antiferromagnetic"}, "notes_on_the_results": {"notes": ["The remaining notes are on the crystal's structure and ground state.", "A non-collinear magnetic order, of which none was calculated, is likely to be lower."]}, "run_times": {"this_property": ["Our DFT code, r²SCAN+U single point with Bader charges (30 atoms, 144 k-points, spin-polarised): 53 s on 16 vCPUs (AMD EPYC)."]}}